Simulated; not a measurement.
{"formula": "ZrIrAl", "space_group": "Amm2", "property": "optical response and colour of a metal", "method": {"name": "r²SCAN", "program": "dft", "known_error": "In our tests on 21 metals, its reflectance near 633 nm missed the measured one by 4 percentage points in the median, but by 19 to 28 in copper, TiN and AuAl₂, and in an earlier test by 38 in VN."}, "notes": ["The spectrum is that of independent particles, without local fields or spin–orbit coupling. The free electrons' damping isn't calculated, but taken as 0.1 eV. The transitions between bands are smeared by 0.1 eV, and their lifetimes, which would smooth peaks and dips, are left out.", "A reflectance is a flat surface's at normal incidence, and the colour is that of its mirror reflection in daylight. They and ε are means over polarisations. The film is free-standing and has that mean ε, and the sunlight is AM1.5G. The sphere is far smaller than the wavelength, and a value for a range is a mean over photon energy.", "The lowest plasmon is taken as the first energy at which ε₁ rises through zero with an ε₂ under 2, or under 5 if that zero is sharp. The strongest peak of energy loss can lie far higher. Over 8 eV ε₁ often grazes zero, so the plasmon can be many eV wide, and another zero could have counted. Its energy hasn't been tested against measurement."], "caution": "The crystal's structure or ground state is in some doubt; see the notes after the results.", "structure": {"cell": {"a": 8.22, "b": 5.362, "c": 9.195}, "sites": [["Zr", "4c", 0.1773, 0, 0], ["Zr", "4c", 0.2905, 0, 0.3359], ["Ir", "2a", 0, 0, 0.5046], ["Ir", "2b", 0.5, 0, 0.8411], ["Ir", "4d", 0, 0.2471, 0.255], ["Al", "4c", 0.2454, 0, 0.6769], ["Al", "4e", 0.5, 0.2422, 0.0838]], "relaxed_in": "r²SCAN", "starting_structure": "a calculated one from the Materials Project"}, "values": {"unscreened_plasma_energy_of_free_electrons_eV": 2.84, "least_unscreened_plasma_energy_over_polarisations_eV": 2.59, "polarisation_of_plasmon_and_onset": "along c", "lowest_plasmon_eV": 16.45, "interband_onset_eV": null, "reflectance_percent": {"450 nm": 48, "550 nm": 55, "633 nm": 57, "650 nm": 57}, "permittivity_at_633_nm": {"ε1": -1.9, "ε2": 23}, "interband_ε2": {"0.5 eV": 80, "0.75 eV": 64, "1 eV": 44, "1.25 eV": 34, "1.5 eV": 32, "2 eV": 22, "3 eV": 16, "5 eV": 10}, "plasmonic_quality_−ε1/ε2_at_633_nm": 0.08, "colour_CIELAB": {"L*": 79, "a*": 0, "b*": 6, "C*": 6}, "sunlight_absorbed_by_an_opaque_piece_percent": 41, "daylight_through_a_10_nm_film_percent": 23, "width_of_hyperbolic_range_eV": 0.0, "absorption_of_a_small_sphere_in_water_um2_per_um3": {"400 to 700 nm": 14, "700 to 1350 nm": 4.5}, "mean_interband_ε2_from_800_to_2500_nm": 49}, "ground_state": {"method": "r²SCAN", "program": "dft", "energy_above_hull_meV_per_atom": 125, "magnetic_order": "none"}, "notes_on_the_results": {"notes": ["The free electrons' plasma energy is 2.84 eV (2.6 along a, 2.7 along b and 3.2 along c). The plasmon is given for light polarised along c, where the crystal conducts best. That polarisation's ε₁ first rises through zero at 1.11 eV, but with an ε₂ of 35 that is too damped to count as a plasmon. The lowest zero that is sharp, or has little loss, is the plasmon at 16.45 eV.", "For light polarised along c, the ε₂ of the transitions between bands is already over 1 at 0.3 eV, the lowest energy that is looked at, so no onset is given. A clear window, in which it stays under 1 just above the plasmon, is looked for only where the plasmon lies under 5 eV.", "At 633 nm, by axis, ε is −3.7 + 24i along a, 0.84 + 20i along b and −2.7 + 23i along c. Depending on the polarisation, it reflects 60% along a, 53% along b and 58% along c, a contrast of 6 points by the unrounded values.", "The absorption of a small sphere of it in water has no strong, clear peak between 0.5 and 5 eV, but rises to 49 μm² per μm³ by 5 eV. The sphere's plasmon needs ε₁ near −3.5 and a small ε₂.", "From 2.47 eV to 4.03 eV, ε₁ is negative for one polarisation and positive for another, and that is the widest of several such stretches. But to count as hyperbolic it has to be larger in size than ε₂ in both, and no such range is 0.05 eV wide. Within that stretch it comes nearest at 3.56 eV, where ε is 2.1 + 13i along a, −1.4 + 13i along b and −2.3 + 14i along c.", "The remaining notes are on the crystal's structure and ground state.", "The crystal lies 125 meV per atom above another structure of this formula, one from Alexandria in space group Pnma."]}, "run_times": {"this_property": ["r²SCAN single point with independent-particle optics (12 atoms, 288 k-points, 144-point k-mesh for the optics, 167 bands, k·p interpolation between the k-points): 4.0 min on 4 vCPUs (Intel Xeon)."]}}